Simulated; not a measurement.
{"formula": "CaGa4O7", "space_group": "C2/c", "property": "shifts of the vibrations at Γ with pressure", "method": {"name": "harmonic modes at Γ, from force constants by perturbation theory in r²SCAN, in cells with 2% less and more volume, with the shape and atoms relaxed", "program": "The DFT code, with our own scripts for the modes and their slopes", "known_error": "In our tests on 14 insulators without moments, half of 62 measured slopes, all under 10 cm⁻¹ per GPa, were met within 0.4, and nine in ten within 1.1."}, "notes": ["A Grüneisen parameter is −d ln ν/d ln V, and a slope is that times the frequency over the bulk modulus, both at zero pressure and 0 K.", "In our tests, two codes' Grüneisen parameters differed by up to 0.15 for lines above 170 cm⁻¹, and mostly by up to 0.4 for those from 90 to 150, and none under 90 was compared. For a line near 90 cm⁻¹ that pressure softens fast, they were −5.9 and −4.4.", "Polar modes are taken at their transverse frequencies.", "The cell's angles change too, so the axes' changes needn't add up to the volume's.", "The remaining notes are on the crystal's structure and ground state.", "The gap in r²SCAN is typically 20 to 30% too narrow, by our tests."], "values": {"highest_mode_slope_cm-1_per_GPa": 6.0, "highest_mode_gruneisen_parameter": 0.85, "least_gruneisen_parameter_of_modes_from_50_cm-1": -4.5, "modes": [{"frequency_cm-1": 84, "symmetry": "Ag", "allowed_in": "Raman", "gruneisen_parameter": -1.0, "slope_cm-1_per_GPa": -0.7, "kinetic_energy_and_motion": "Ga 80%, O 20%"}, {"frequency_cm-1": 86, "symmetry": "Bg", "allowed_in": "Raman", "gruneisen_parameter": -1.9, "slope_cm-1_per_GPa": -1.4, "kinetic_energy_and_motion": "O 45%, Ga 44%"}, {"frequency_cm-1": 93, "symmetry": "Bu", "allowed_in": "infrared", "gruneisen_parameter": -4.5, "slope_cm-1_per_GPa": -3.7, "kinetic_energy_and_motion": "O 52%, Ga 45%"}, {"frequency_cm-1": 95, "symmetry": "Ag", "allowed_in": "Raman", "gruneisen_parameter": -0.3, "slope_cm-1_per_GPa": -0.3, "kinetic_energy_and_motion": "Ga 58%, Ca 21%, O 21%"}, {"frequency_cm-1": 107, "symmetry": "Bg", "allowed_in": "Raman", "gruneisen_parameter": -1.3, "slope_cm-1_per_GPa": -1.3, "kinetic_energy_and_motion": "Ga 75%, O 17%"}, {"frequency_cm-1": 111, "symmetry": "Bu", "allowed_in": "infrared", "gruneisen_parameter": -3.7, "slope_cm-1_per_GPa": -3.6, "kinetic_energy_and_motion": "O 84%"}, {"frequency_cm-1": 124, "symmetry": "Ag", "allowed_in": "Raman", "gruneisen_parameter": -0.7, "slope_cm-1_per_GPa": -0.7, "kinetic_energy_and_motion": "Ga 64%, O 29%"}, {"frequency_cm-1": 135, "symmetry": "Ag", "allowed_in": "Raman", "gruneisen_parameter": 0.0, "slope_cm-1_per_GPa": 0.0, "kinetic_energy_and_motion": "Ga 79%, O 20%"}, {"frequency_cm-1": 135, "symmetry": "Bg", "allowed_in": "Raman", "gruneisen_parameter": -0.5, "slope_cm-1_per_GPa": -0.6, "kinetic_energy_and_motion": "Ga 58%, O 33%"}, {"frequency_cm-1": 139, "symmetry": "Bg", "allowed_in": "Raman", "gruneisen_parameter": -0.4, "slope_cm-1_per_GPa": -0.5, "kinetic_energy_and_motion": "Ga 57%, O 23%, Ca 20%"}, {"frequency_cm-1": 141, "symmetry": "Bu", "allowed_in": "infrared", "gruneisen_parameter": -1.2, "slope_cm-1_per_GPa": -1.6, "kinetic_energy_and_motion": "Ga 52%, O 37%"}, {"frequency_cm-1": 144, "symmetry": "Au", "allowed_in": "infrared", "gruneisen_parameter": -0.5, "slope_cm-1_per_GPa": -0.7, "kinetic_energy_and_motion": "Ga 64%, O 36%"}, {"frequency_cm-1": 165, "symmetry": "Au", "allowed_in": "infrared", "gruneisen_parameter": -0.9, "slope_cm-1_per_GPa": -1.3, "kinetic_energy_and_motion": "O 65%, Ga 21%"}, {"frequency_cm-1": 166, "symmetry": "Bu", "allowed_in": "infrared", "gruneisen_parameter": -0.5, "slope_cm-1_per_GPa": -0.7, "kinetic_energy_and_motion": "Ga 61%, O 31%"}, {"frequency_cm-1": 178, "symmetry": "Bg", "allowed_in": "Raman", "gruneisen_parameter": 0.56, "slope_cm-1_per_GPa": 0.9, "kinetic_energy_and_motion": "Ca 55%, Ga 34%"}, {"frequency_cm-1": 183, "symmetry": "Ag", "allowed_in": "Raman", "gruneisen_parameter": 0.03, "slope_cm-1_per_GPa": 0.0, "kinetic_energy_and_motion": "O 58%, Ga 28%"}, {"frequency_cm-1": 186, "symmetry": "Bu", "allowed_in": "infrared", "gruneisen_parameter": -0.91, "slope_cm-1_per_GPa": -1.5, "kinetic_energy_and_motion": "O 71%, Ga 23%"}, {"frequency_cm-1": 188, "symmetry": "Bg", "allowed_in": "Raman", "gruneisen_parameter": -1.37, "slope_cm-1_per_GPa": -2.3, "kinetic_energy_and_motion": "O 62%, Ga 36%"}, {"frequency_cm-1": 191, "symmetry": "Au", "allowed_in": "infrared", "gruneisen_parameter": 0.09, "slope_cm-1_per_GPa": 0.1, "kinetic_energy_and_motion": "Ga 53%, O 26%, Ca 21%"}, {"frequency_cm-1": 206, "symmetry": "Bu", "allowed_in": "infrared", "gruneisen_parameter": 0.57, "slope_cm-1_per_GPa": 1.0, "kinetic_energy_and_motion": "Ca 51%, Ga 26%, O 24%"}, {"frequency_cm-1": 215, "symmetry": "Bg", "allowed_in": "Raman", "gruneisen_parameter": 0.98, "slope_cm-1_per_GPa": 1.9, "kinetic_energy_and_motion": "Ca 35%, O 34%, Ga 31%"}, {"frequency_cm-1": 218, "symmetry": "Au", "allowed_in": "infrared", "gruneisen_parameter": -0.03, "slope_cm-1_per_GPa": -0.1, "kinetic_energy_and_motion": "Ga 62%, O 38%"}, {"frequency_cm-1": 222, "symmetry": "Ag", "allowed_in": "Raman", "gruneisen_parameter": 0.28, "slope_cm-1_per_GPa": 0.6, "kinetic_energy_and_motion": "O 69%, Ga 21%"}, {"frequency_cm-1": 223, "symmetry": "Au", "allowed_in": "infrared", "gruneisen_parameter": 0.17, "slope_cm-1_per_GPa": 0.3, "kinetic_energy_and_motion": "O 52%, Ca 24%, Ga 24%"}, {"frequency_cm-1": 234, "symmetry": "Bu", "allowed_in": "infrared", "gruneisen_parameter": 1.05, "slope_cm-1_per_GPa": 2.2, "kinetic_energy_and_motion": "Ca 53%, Ga 37%"}, {"frequency_cm-1": 243, "symmetry": "Au", "allowed_in": "infrared", "gruneisen_parameter": 0.22, "slope_cm-1_per_GPa": 0.5, "kinetic_energy_and_motion": "O 46%, Ga 45%"}, {"frequency_cm-1": 251, "symmetry": "Bu", "allowed_in": "infrared", "gruneisen_parameter": 0.33, "slope_cm-1_per_GPa": 0.7, "kinetic_energy_and_motion": "O 56%, Ga 37%"}, {"frequency_cm-1": 253, "symmetry": "Bg", "allowed_in": "Raman", "gruneisen_parameter": -0.02, "slope_cm-1_per_GPa": 0.0, "kinetic_energy_and_motion": "O 76%, Ga 24%"}, {"frequency_cm-1": 270, "symmetry": "Ag", "allowed_in": "Raman", "gruneisen_parameter": 1.11, "slope_cm-1_per_GPa": 2.6, "kinetic_energy_and_motion": "Ga 61%, O 33%"}, {"frequency_cm-1": 282, "symmetry": "Au", "allowed_in": "infrared", "gruneisen_parameter": 0.27, "slope_cm-1_per_GPa": 0.7, "kinetic_energy_and_motion": "Ga 77%, O 23%"}, {"frequency_cm-1": 283, "symmetry": "Ag", "allowed_in": "Raman", "gruneisen_parameter": 0.6, "slope_cm-1_per_GPa": 1.5, "kinetic_energy_and_motion": "O 79%, Ga 18%"}, {"frequency_cm-1": 294, "symmetry": "Bg", "allowed_in": "Raman", "gruneisen_parameter": 1.08, "slope_cm-1_per_GPa": 2.8, "kinetic_energy_and_motion": "Ga 64%, O 19%, Ca 18%"}, {"frequency_cm-1": 298, "symmetry": "Bu", "allowed_in": "infrared", "gruneisen_parameter": 1.02, "slope_cm-1_per_GPa": 2.7, "kinetic_energy_and_motion": "Ga 63%, Ca 21%, O 16%"}, {"frequency_cm-1": 300, "symmetry": "Au", "allowed_in": "infrared", "gruneisen_parameter": 1.18, "slope_cm-1_per_GPa": 3.1, "kinetic_energy_and_motion": "Ga 41%, O 37%, Ca 22%"}, {"frequency_cm-1": 306, "symmetry": "Ag", "allowed_in": "Raman", "gruneisen_parameter": 0.88, "slope_cm-1_per_GPa": 2.4, "kinetic_energy_and_motion": "Ga 51%, Ca 31%, O 18%"}, {"frequency_cm-1": 317, "symmetry": "Bg", "allowed_in": "Raman", "gruneisen_parameter": 1.55, "slope_cm-1_per_GPa": 4.3, "kinetic_energy_and_motion": "Ga 46%, O 34%, Ca 21%"}, {"frequency_cm-1": 323, "symmetry": "Bu", "allowed_in": "infrared", "gruneisen_parameter": 1.45, "slope_cm-1_per_GPa": 4.1, "kinetic_energy_and_motion": "O 52%, Ga 34%"}, {"frequency_cm-1": 326, "symmetry": "Ag", "allowed_in": "Raman", "gruneisen_parameter": 0.9, "slope_cm-1_per_GPa": 2.6, "kinetic_energy_and_motion": "O 49%, Ga 45%"}, {"frequency_cm-1": 356, "symmetry": "Bg", "allowed_in": "Raman", "gruneisen_parameter": 0.74, "slope_cm-1_per_GPa": 2.3, "kinetic_energy_and_motion": "O 68%, Ga 17%, Ca 15%"}, {"frequency_cm-1": 365, "symmetry": "Au", "allowed_in": "infrared", "gruneisen_parameter": 1.08, "slope_cm-1_per_GPa": 3.5, "kinetic_energy_and_motion": "Ga 69%, O 31%"}, {"frequency_cm-1": 387, "symmetry": "Bg", "allowed_in": "Raman", "gruneisen_parameter": 0.74, "slope_cm-1_per_GPa": 2.5, "kinetic_energy_and_motion": "O 59%, Ga 39%"}, {"frequency_cm-1": 478, "symmetry": "Bu", "allowed_in": "infrared", "gruneisen_parameter": 1.66, "slope_cm-1_per_GPa": 7.0, "kinetic_energy_and_motion": "O 85%"}, {"frequency_cm-1": 486, "symmetry": "Au", "allowed_in": "infrared", "gruneisen_parameter": 1.7, "slope_cm-1_per_GPa": 7.3, "kinetic_energy_and_motion": "O 87%"}, {"frequency_cm-1": 505, "symmetry": "Ag", "allowed_in": "Raman", "gruneisen_parameter": 1.51, "slope_cm-1_per_GPa": 6.7, "kinetic_energy_and_motion": "O 83%, Ga 15%"}, {"frequency_cm-1": 512, "symmetry": "Bg", "allowed_in": "Raman", "gruneisen_parameter": 1.51, "slope_cm-1_per_GPa": 6.8, "kinetic_energy_and_motion": "O 78%, Ga 22%"}, {"frequency_cm-1": 514, "symmetry": "Ag", "allowed_in": "Raman", "gruneisen_parameter": 1.53, "slope_cm-1_per_GPa": 6.9, "kinetic_energy_and_motion": "O 76%, Ga 24%; stretches Ga–O"}, {"frequency_cm-1": 518, "symmetry": "Bu", "allowed_in": "infrared", "gruneisen_parameter": 1.57, "slope_cm-1_per_GPa": 7.2, "kinetic_energy_and_motion": "O 80%, Ga 18%; stretches Ga–O"}, {"frequency_cm-1": 524, "symmetry": "Au", "allowed_in": "infrared", "gruneisen_parameter": 1.32, "slope_cm-1_per_GPa": 6.1, "kinetic_energy_and_motion": "O 75%, Ga 24%; stretches Ga–O"}, {"frequency_cm-1": 535, "symmetry": "Bg", "allowed_in": "Raman", "gruneisen_parameter": 1.23, "slope_cm-1_per_GPa": 5.8, "kinetic_energy_and_motion": "O 79%, Ga 21%; stretches Ga–O"}, {"frequency_cm-1": 539, "symmetry": "Ag", "allowed_in": "Raman", "gruneisen_parameter": 1.25, "slope_cm-1_per_GPa": 5.9, "kinetic_energy_and_motion": "O 86%"}, {"frequency_cm-1": 586, "symmetry": "Bu", "allowed_in": "infrared", "gruneisen_parameter": 0.96, "slope_cm-1_per_GPa": 5.0, "kinetic_energy_and_motion": "O 89%; stretches Ga–O"}, {"frequency_cm-1": 587, "symmetry": "Ag", "allowed_in": "Raman", "gruneisen_parameter": 0.98, "slope_cm-1_per_GPa": 5.1, "kinetic_energy_and_motion": "O 88%; stretches Ga–O"}, {"frequency_cm-1": 589, "symmetry": "Au", "allowed_in": "infrared", "gruneisen_parameter": 1.25, "slope_cm-1_per_GPa": 6.5, "kinetic_energy_and_motion": "O 82%, Ga 18%; stretches Ga–O"}, {"frequency_cm-1": 637, "symmetry": "Bg", "allowed_in": "Raman", "gruneisen_parameter": 0.72, "slope_cm-1_per_GPa": 4.1, "kinetic_energy_and_motion": "O 93%; stretches Ga–O"}, {"frequency_cm-1": 641, "symmetry": "Bu", "allowed_in": "infrared", "gruneisen_parameter": 1.09, "slope_cm-1_per_GPa": 6.2, "kinetic_energy_and_motion": "O 89%; stretches Ga–O"}, {"frequency_cm-1": 646, "symmetry": "Au", "allowed_in": "infrared", "gruneisen_parameter": 1.16, "slope_cm-1_per_GPa": 6.6, "kinetic_energy_and_motion": "O 92%; stretches Ga–O"}, {"frequency_cm-1": 648, "symmetry": "Bg", "allowed_in": "Raman", "gruneisen_parameter": 1.17, "slope_cm-1_per_GPa": 6.7, "kinetic_energy_and_motion": "O 93%; stretches Ga–O"}, {"frequency_cm-1": 660, "symmetry": "Au", "allowed_in": "infrared", "gruneisen_parameter": 0.7, "slope_cm-1_per_GPa": 4.1, "kinetic_energy_and_motion": "O 95%; stretches Ga–O"}, {"frequency_cm-1": 668, "symmetry": "Ag", "allowed_in": "Raman", "gruneisen_parameter": 0.92, "slope_cm-1_per_GPa": 5.5, "kinetic_energy_and_motion": "O 89%; stretches Ga–O"}, {"frequency_cm-1": 673, "symmetry": "Bu", "allowed_in": "infrared", "gruneisen_parameter": 0.95, "slope_cm-1_per_GPa": 5.6, "kinetic_energy_and_motion": "O 88%; stretches Ga–O"}, {"frequency_cm-1": 682, "symmetry": "Ag", "allowed_in": "Raman", "gruneisen_parameter": 1.06, "slope_cm-1_per_GPa": 6.4, "kinetic_energy_and_motion": "O 90%; stretches Ga–O"}, {"frequency_cm-1": 714, "symmetry": "Bg", "allowed_in": "Raman", "gruneisen_parameter": 1.11, "slope_cm-1_per_GPa": 7.0, "kinetic_energy_and_motion": "O 92%; stretches Ga–O"}, {"frequency_cm-1": 730, "symmetry": "Au", "allowed_in": "infrared", "gruneisen_parameter": 0.91, "slope_cm-1_per_GPa": 5.8, "kinetic_energy_and_motion": "O 93%; stretches Ga–O"}, {"frequency_cm-1": 735, "symmetry": "Bg", "allowed_in": "Raman", "gruneisen_parameter": 0.91, "slope_cm-1_per_GPa": 5.9, "kinetic_energy_and_motion": "O 94%; stretches Ga–O"}, {"frequency_cm-1": 758, "symmetry": "Bu", "allowed_in": "infrared", "gruneisen_parameter": 1.05, "slope_cm-1_per_GPa": 7.0, "kinetic_energy_and_motion": "O 92%; stretches Ga–O"}, {"frequency_cm-1": 780, "symmetry": "Bg", "allowed_in": "Raman", "gruneisen_parameter": 0.82, "slope_cm-1_per_GPa": 5.6, "kinetic_energy_and_motion": "O 95%; stretches Ga–O"}, {"frequency_cm-1": 783, "symmetry": "Au", "allowed_in": "infrared", "gruneisen_parameter": 0.8, "slope_cm-1_per_GPa": 5.5, "kinetic_energy_and_motion": "O 95%; stretches Ga–O"}, {"frequency_cm-1": 804, "symmetry": "Ag", "allowed_in": "Raman", "gruneisen_parameter": 0.84, "slope_cm-1_per_GPa": 5.9, "kinetic_energy_and_motion": "O 92%; stretches Ga–O"}, {"frequency_cm-1": 805, "symmetry": "Bu", "allowed_in": "infrared", "gruneisen_parameter": 0.85, "slope_cm-1_per_GPa": 6.0, "kinetic_energy_and_motion": "O 92%; stretches Ga–O"}], "bulk_modulus_GPa": 113, "percent_change_of_axes_for_1_percent_of_volume": {"a": 0.43, "b": 0.3, "c": 0.3}}, "structure": {"cell": {"a": 13.113, "b": 9.119, "c": 5.617, "beta": 104.78}, "sites": [["Ca", "4e", 0, 0.2066, 0.25], ["Ga", "8f", 0.121, 0.4365, 0.7447], ["Ga", "8f", 0.16, 0.0852, 0.8134], ["O", "4e", 0, 0.464, 0.25], ["O", "8f", 0.1136, 0.25, 0.6355], ["O", "8f", 0.1141, 0.0659, 0.0935], ["O", "8f", 0.1929, 0.4384, 0.0801]], "relaxed_in": "r²SCAN", "starting_structure": "a measured one from the Crystallography Open Database"}, "ground_state": {"method": "r²SCAN", "program": "dft", "energy_above_hull_meV_per_atom": 0, "magnetic_order": "none"}, "notes_on_the_results": {"notes": ["A separate calculation of its harmonic spectrum, by frozen waves, found no imaginary mode at its own wavevectors."]}, "run_times": {"this_property": ["r²SCAN relaxation in a fixed cell, 7 runs (24 atoms, 135 k-points): from 22 s (2 steps) to 33 s (5 steps) on 16 vCPUs (AMD EPYC), summing to 3.2 min.", "r²SCAN DFPT Γ-point phonons with their ground state, 3 runs (24 atoms, 32 k-points): 53 to 85 s each on 16 vCPUs (AMD EPYC), summing to 3.3 min.", "Together these used 1.7 vCPU-hours."]}}